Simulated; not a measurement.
{"formula": "GaPSe4", "space_group": "I-4", "property": "lattice thermal conductivity", "of": {"temperature_K": 600}, "method": {"name": "the phonons' Boltzmann equation with three-phonon, four-phonon and isotope scattering, and wave-like tunnelling between branches, on forces from r²SCAN+rVV10", "program": "The DFT code, phono3py 4.13 and FourPhonon 1.3, with our own scripts for the force constants", "known_error": "In our test of r²SCAN near 300 K on 44 crystals that are bonded in three dimensions, it lay typically 13% above single crystals' measured values and 50% above polycrystals', and one in ten was off by a factor of 2."}, "notes": ["The crystal is taken as perfectly ordered, and any mixing of its elements on one kind of site, as in a solid solution, would usually lower the conductivity, and greatly if their masses differ widely.", "The conductivity is a mean over directions, for the perfect lattice as it is at 0 K, whether or not that survives to this temperature.", "The force constants were fitted to the forces in 244 randomly displaced supercells, with Born charges found by perturbation theory with r²SCAN.", "The strongest bonds set the cubic forces' share, which says little of a loosely held atom.", "The carriers' medians are weighted by the heat that each mode carries, and that of the free path needn't be the product of the other two. These medians follow whichever modes still carry the heat, so more scattering can raise them.", "Branches are counted from the lowest at each wavevector.", "The phonons' mesh has 2,366 wavevectors, and a listed mode's share of the heat is that of all its equivalent wavevectors together. The modes nearest Γ also stand for the longer waves that the mesh misses, so their shares, and those of the lowest frequencies, depend on the mesh. The four-phonon rates are sampled at random, so the lifetime and share of a mode that is scattered mostly that way can be far off.", "Tunnelling between branches is in the conductivity, and is left out of the shares of the heat and of the medians.", "Wavevectors q are in the reciprocal axes of the conventional cell.", "The remaining notes are on the crystal's structure and ground state.", "The gap in r²SCAN+rVV10 is typically 20 to 30% too narrow, by our tests."], "structure": {"cell": {"a": 5.757, "c": 9.322}, "sites": [["Ga", "2a", 0, 0, 0], ["P", "2c", 0, 0.5, 0.25], ["Se", "8g", 0.2216, 0.2583, 0.3746]], "relaxed_in": "r²SCAN+rVV10", "starting_structure": "a calculated one from the Open Quantum Materials Database"}, "values": {"conductivity_W_per_m_K": 1.7, "conductivity_by_axis_W_per_m_K": {"a": 1.4, "b": 1.4, "c": 2.1}, "isotopically_pure_conductivity_W_per_m_K": 1.7, "conductivity_in_100_nm_grains_W_per_m_K": 1.3, "conductivity_by_axis_within_one_100_nm_grain_W_per_m_K": {"a": 1.1, "b": 1.1, "c": 1.6}, "frequency_below_which_heat_is_carried_in_100_nm_grains_cm-1": {"50%": 41, "90%": 95}, "percent_of_heat_by_the_lowest_three_branches_in_100_nm_grains": 79, "lattice_thermal_diffusivity_mm2_per_s": 1.1, "isochoric_heat_capacity_MJ_per_m3_K": 1.57, "heat_carriers": {"median_free_path_nm": 19, "median_speed_km_per_s": 1.8, "median_lifetime_ps": 8.9, "percent_of_heat_capacity_that_carries_half_the_heat": 1.5}, "frequency_below_which_heat_is_carried_cm-1": {"50%": 37, "90%": 85}, "percent_of_heat_by_frequency_cm-1": {"0 to 20": 22, "20 to 40": 35, "40 to 60": 25, "60 to 80": 8, "80 to 100": 3, "100 to 120": 2, "120 to 140": 2, "over 140": 3}, "percent_of_heat_by_branch": {"1": 37, "2": 24, "3": 23, "4": 2, "5": 4, "6": 3, "7 to 18": 8}, "modes_that_carry_the_most_heat": [{"branch": 3, "at": "q = (0, 0, 1/7)", "equivalent_wavevectors": 2, "frequency_cm-1": 16, "speed_km_per_s": 3.1, "lifetime_ps": 93, "percent_of_heat": 2.7}, {"branch": 3, "at": "q = (1/13, 0, 1/7)", "equivalent_wavevectors": 8, "frequency_cm-1": 26, "speed_km_per_s": 3.6, "lifetime_ps": 17, "percent_of_heat": 2.1}, {"branch": 3, "at": "q = (1/13, 0, 0)", "equivalent_wavevectors": 4, "frequency_cm-1": 14, "speed_km_per_s": 3.2, "lifetime_ps": 40, "percent_of_heat": 2.0}, {"branch": 1, "at": "q = (1/13, 0, 1/7)", "equivalent_wavevectors": 8, "frequency_cm-1": 10, "speed_km_per_s": 1.6, "lifetime_ps": 84, "percent_of_heat": 2.0}, {"branch": 2, "at": "q = (1/13, 0, 0)", "equivalent_wavevectors": 4, "frequency_cm-1": 12, "speed_km_per_s": 2.5, "lifetime_ps": 49, "percent_of_heat": 1.6}, {"branch": 1, "at": "q = (1/13, 0, 2/7)", "equivalent_wavevectors": 8, "frequency_cm-1": 21, "speed_km_per_s": 2.7, "lifetime_ps": 28, "percent_of_heat": 1.4}, {"branch": 2, "at": "q = (1/13, 0, 1/7)", "equivalent_wavevectors": 8, "frequency_cm-1": 16, "speed_km_per_s": 2.4, "lifetime_ps": 26, "percent_of_heat": 1.4}, {"branch": 1, "at": "q = (1/13, 1/13, 2/7)", "equivalent_wavevectors": 8, "frequency_cm-1": 19, "speed_km_per_s": 2.3, "lifetime_ps": 33, "percent_of_heat": 1.2}], "heat_capacity_weighted_anharmonic_linewidth_percent_of_frequency": 2.4, "that_linewidth_without_four_phonon_scattering_percent": 1.4, "cubic_forces_at_classical_thermal_displacements_percent_of_harmonic": 23, "four_phonon_percent_of_heat_carrying_phonons_scattering": 18, "tunnelling_percent_of_conductivity": 5}, "ground_state": {"method": "r²SCAN+rVV10", "program": "dft", "energy_above_hull_meV_per_atom": 0, "magnetic_order": "none"}, "notes_on_the_results": {"notes": ["The conductivity would be 29% higher without four-phonon scattering, and 1% lower in the relaxation-time approximation.", "Our own correction for the longest sound waves, which phono3py's mesh samples poorly, gives 8% of the conductivity.", "The grains' walls are taken to scatter every phonon. The conductivity in grains includes 0.08 W/(m K) of tunnelling, which was calculated again with the walls' scattering added to the modes' widths. The values by axis within one grain include tunnelling.", "Tunnelling isn't calculated again for the mean values without four-phonon scattering and with one isotope of each element, but is held at 0.08 W/(m K).", "By the fitted force constants, the lowest optical mode at Γ is 63 cm⁻¹, with 92% of its kinetic energy on Se; and the lowest mode of the waves that double the cell, at q = (1/2, 0, 1/2), is 39 cm⁻¹, with 74% of its kinetic energy on Se and 20% on Ga. Under 40 cm⁻¹ the fit can be off by tens of cm⁻¹, and can hide a weak instability. A mode can be low because its atoms are heavy, so these shares needn't show which atom is held most loosely.", "A separate calculation of its harmonic spectrum, by frozen waves, found no imaginary mode at its own wavevectors."]}, "run_times": {"this_property": ["Drawing of randomly displaced supercells: 2 s on 4 vCPUs (AMD EPYC).", "r²SCAN+rVV10 single point, 94 runs: from 6 s to 13 s (both of those: 30 atoms, 9 k-points) on 16 vCPUs (AMD EPYC), summing to 14 min.", "r²SCAN+rVV10 single point, 154 runs: from 12 s (18 atoms, 12 k-points) to 25 s (24 atoms, 12 k-points) on 4 vCPUs (AMD EPYC), summing to 47 min.", "r²SCAN DFPT permittivity and Born charges with their ground state (6 atoms, 5×5×5 k-mesh, further k-points of its own for the field's response): 9 s on 16 vCPUs (Intel Xeon).", "phono3py and FourPhonon, phonon Boltzmann transport with three-phonon scattering and randomly sampled four-phonon processes, after a fit of force constants to given forces (6 atoms, 2,366 three-phonon q-points): 5.6 min on 16 vCPUs (Intel Xeon).", "Together these used 8.4 vCPU-hours."]}}